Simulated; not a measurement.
{"formula": "C6H15N3O7", "space_group": "P2_1", "property": "electric field gradients and quadrupole couplings", "method": {"name": "r²SCAN+rVV10", "program": "dft", "known_error": "In our tests on 74 crystals, 83 quadrupole couplings of various elements lay typically 10% from the measured ones, and within 25% four times in five, though small ones can be far off."}, "notes": ["The gradients are for atoms at rest. Vzz is the tensor's principal value of largest size. A coupling is the size of eQVzz/h, for the isotope's tabulated quadrupole moment Q (Stone, IAEA, INDC(NDS)-0833, 2021). A site's number counts its element's sites in the structure's order.", "Our tests had no ²H, and no ¹⁴N in a molecule. Where water or a CH₃, NH₃ or NH₄ group turns, a measured coupling is an average, and can be far smaller.", "The remaining notes are on the crystal's structure and ground state.", "In a crystal of molecules, the gap in r²SCAN+rVV10 was typically 35 to 45% narrower than by G₀W₀ in our tests."], "caution": "Some of these results are doubtful; see the notes after them.", "values": {"sites": {"C1": {"Vzz_1e21_V_per_m2": 1.28, "asymmetry": 0.02}, "C2": {"Vzz_1e21_V_per_m2": 3.86, "asymmetry": 0.29}, "C3": {"Vzz_1e21_V_per_m2": 3.42, "asymmetry": 0.18}, "C4": {"Vzz_1e21_V_per_m2": 3.46, "asymmetry": 0.34}, "C5": {"Vzz_1e21_V_per_m2": 3.9, "asymmetry": 0.6}, "C6": {"Vzz_1e21_V_per_m2": 1.21, "asymmetry": 0.18}, "H1": {"Vzz_1e21_V_per_m2": 2.82, "asymmetry": 0.02, "isotope": "2H", "quadrupole_coupling_size_MHz": 0.195, "highest_NQR_line_MHz": 0.147}, "H2": {"Vzz_1e21_V_per_m2": 3.09, "asymmetry": 0.01, "isotope": "2H", "quadrupole_coupling_size_MHz": 0.213, "highest_NQR_line_MHz": 0.16}, "H3": {"Vzz_1e21_V_per_m2": 2.73, "asymmetry": 0.04, "isotope": "2H", "quadrupole_coupling_size_MHz": 0.189, "highest_NQR_line_MHz": 0.143}, "H4": {"Vzz_1e21_V_per_m2": 2.76, "asymmetry": 0.04, "isotope": "2H", "quadrupole_coupling_size_MHz": 0.191, "highest_NQR_line_MHz": 0.145}, "H5": {"Vzz_1e21_V_per_m2": 2.09, "asymmetry": 0.05, "isotope": "2H", "quadrupole_coupling_size_MHz": 0.145, "highest_NQR_line_MHz": 0.11}, "H6": {"Vzz_1e21_V_per_m2": 2.71, "asymmetry": 0.04, "isotope": "2H", "quadrupole_coupling_size_MHz": 0.188, "highest_NQR_line_MHz": 0.142}, "H7": {"Vzz_1e21_V_per_m2": 2.68, "asymmetry": 0.07, "isotope": "2H", "quadrupole_coupling_size_MHz": 0.185, "highest_NQR_line_MHz": 0.142}, "H8": {"Vzz_1e21_V_per_m2": 0.87, "asymmetry": 0.32, "isotope": "2H", "quadrupole_coupling_size_MHz": 0.06, "highest_NQR_line_MHz": 0.05}, "H9": {"Vzz_1e21_V_per_m2": 2.64, "asymmetry": 0.05, "isotope": "2H", "quadrupole_coupling_size_MHz": 0.183, "highest_NQR_line_MHz": 0.139}, "H10": {"Vzz_1e21_V_per_m2": 2.67, "asymmetry": 0.06, "isotope": "2H", "quadrupole_coupling_size_MHz": 0.185, "highest_NQR_line_MHz": 0.141}, "H11": {"Vzz_1e21_V_per_m2": 2.51, "asymmetry": 0.05, "isotope": "2H", "quadrupole_coupling_size_MHz": 0.174, "highest_NQR_line_MHz": 0.133}, "H12": {"Vzz_1e21_V_per_m2": 2.76, "asymmetry": 0.02, "isotope": "2H", "quadrupole_coupling_size_MHz": 0.191, "highest_NQR_line_MHz": 0.144}, "H13": {"Vzz_1e21_V_per_m2": 2.78, "asymmetry": 0.02, "isotope": "2H", "quadrupole_coupling_size_MHz": 0.192, "highest_NQR_line_MHz": 0.145}, "H14": {"Vzz_1e21_V_per_m2": 2.72, "asymmetry": 0.04, "isotope": "2H", "quadrupole_coupling_size_MHz": 0.188, "highest_NQR_line_MHz": 0.143}, "H15": {"Vzz_1e21_V_per_m2": 2.85, "asymmetry": 0.01, "isotope": "2H", "quadrupole_coupling_size_MHz": 0.197, "highest_NQR_line_MHz": 0.148}, "O1": {"Vzz_1e21_V_per_m2": 21.0, "asymmetry": 0.95, "isotope": "17O", "quadrupole_coupling_size_MHz": 13.0, "highest_NQR_line_MHz": 3.47}, "O2": {"Vzz_1e21_V_per_m2": -12.2, "asymmetry": 0.49, "isotope": "17O", "quadrupole_coupling_size_MHz": 7.54, "highest_NQR_line_MHz": 2.17}, "O3": {"Vzz_1e21_V_per_m2": 21.7, "asymmetry": 0.73, "isotope": "17O", "quadrupole_coupling_size_MHz": 13.4, "highest_NQR_line_MHz": 3.71}, "O4": {"Vzz_1e21_V_per_m2": -10.6, "asymmetry": 0.96, "isotope": "17O", "quadrupole_coupling_size_MHz": 6.55, "highest_NQR_line_MHz": 1.74}, "O5": {"Vzz_1e21_V_per_m2": 11.6, "asymmetry": 0.35, "isotope": "17O", "quadrupole_coupling_size_MHz": 7.2, "highest_NQR_line_MHz": 2.11}, "O6": {"Vzz_1e21_V_per_m2": 21.6, "asymmetry": 0.79, "isotope": "17O", "quadrupole_coupling_size_MHz": 13.4, "highest_NQR_line_MHz": 3.66}, "O7": {"Vzz_1e21_V_per_m2": -13.9, "asymmetry": 0.24, "isotope": "17O", "quadrupole_coupling_size_MHz": 8.59, "highest_NQR_line_MHz": 2.55}, "N1": {"Vzz_1e21_V_per_m2": 2.38, "asymmetry": 0.51, "Vzz_axis": "towards a neighbouring C", "isotope": "14N", "quadrupole_coupling_size_MHz": 1.18, "highest_NQR_line_MHz": 1.03}, "N2": {"Vzz_1e21_V_per_m2": -0.26, "asymmetry": 0.61, "Vzz_axis": "at 81° to its shortest bond (to O)", "isotope": "14N", "quadrupole_coupling_size_MHz": 0.128, "highest_NQR_line_MHz": 0.116}, "N3": {"Vzz_1e21_V_per_m2": 2.5, "asymmetry": 0.19, "Vzz_axis": "towards a neighbouring C", "isotope": "14N", "quadrupole_coupling_size_MHz": 1.24, "highest_NQR_line_MHz": 0.986}}}, "structure": {"cell": {"a": 7.532, "b": 5.407, "c": 12.635, "beta": 94.31}, "sites": [["C", "2a", 0.054, 0, 0.3978], ["C", "2a", 0.2188, 0.9578, 0.8702], ["C", "2a", 0.2388, 0.2386, 0.8625], ["C", "2a", 0.2478, 0.0515, 0.4342], ["C", "2a", 0.297, 0.9163, 0.5374], ["C", "2a", 0.4347, 0.307, 0.8792], ["H", "2a", 0.0324, 0.5465, 0.5397], ["H", "2a", 0.0048, 0.3333, 0.932], ["H", "2a", 0.0126, 0.1094, 0.3276], ["H", "2a", 0.0348, 0.8046, 0.3783], ["H", "2a", 0.1623, 0.5533, 0.9463], ["H", "2a", 0.1747, 0.2914, 0.0195], ["H", "2a", 0.1831, 0.3041, 0.7855], ["H", "2a", 0.263, 0.9419, 0.6944], ["H", "2a", 0.2712, 0.2485, 0.4462], ["H", "2a", 0.3224, 0.0438, 0.2797], ["H", "2a", 0.3595, 0.7752, 0.3439], ["H", "2a", 0.4521, 0.5063, 0.8716], ["H", "2a", 0.4912, 0.2478, 0.9573], ["H", "2a", 0.4925, 0.0267, 0.3726], ["H", "2a", 0.5075, 0.2153, 0.8193], ["O", "2a", 0.1514, 0.6296, 0.1761], ["O", "2a", 0.188, 0.868, 0.9579], ["O", "2a", 0.2227, 0.24, 0.1668], ["O", "2a", 0.2454, 0.8296, 0.7888], ["O", "2a", 0.2582, 0.0431, 0.6195], ["O", "2a", 0.3359, 0.4667, 0.2963], ["O", "2a", 0.3577, 0.7054, 0.5374], ["N", "2a", 0.1391, 0.3614, 0.9447], ["N", "2a", 0.2351, 0.4478, 0.2127], ["N", "2a", 0.3646, 0.9661, 0.352]], "relaxed_in": "r²SCAN+rVV10", "starting_structure": "a measured one from the Crystallography Open Database"}, "ground_state": {"method": "r²SCAN+rVV10", "program": "dft", "energy_above_hull_meV_per_atom": 240, "magnetic_order": "none"}, "notes_on_the_results": {"notes": ["By Löwdin's projections, N1's p orbital along the axis of Vzz holds 1.26 electrons, and the two across it 1.42 each on average; N2's p orbital along the axis of Vzz holds 1.16 electrons, and the two across it 0.99 each on average; N3's p orbital along the axis of Vzz holds 1.27 electrons, and the two across it 1.41 each on average. These counts move charge from anions to cations, so they compare only between sites with like neighbours, and to about 0.03 electron. In our tests an imbalance of under 0.2 electron followed the gradient poorly.", "Where the asymmetry is near 1, Vzz's sign and axis say little.", "The remaining notes are on the crystal's structure and ground state.", "Its volume ends 6% smaller than in the measured structure from which it began. The calculation leaves out thermal and zero-point expansion."]}, "run_times": {"this_property": ["r²SCAN+rVV10 single point with electric field gradients (62 atoms, 80 k-points): 23 s on 16 vCPUs (AMD EPYC).", "r²SCAN+rVV10 single point (62 atoms, 80 k-points): 42 s on 16 vCPUs (AMD EPYC).", "Together these used 17 vCPU-minutes."]}}